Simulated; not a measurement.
{"formula": "TcI4", "space_group": "P2/c", "property": "magnetic ground state among collinear orders", "method": {"name": "r²SCAN+rVV10", "program": "dft", "known_error": "On insulators without a U in our tests, it told rightly whether a magnet has a net moment or is an antiferromagnet in 124 of 135, missed measured ordered moments by 0.4 μB on average, and gave an order to 9 of 22 that really have none. Its competing phases and elements may have used any of our builds. Put on one zero, their energies agreed within 0.13 meV per atom in nine of ten, but about one magnetic run in fifty ended in another state."}, "notes": ["The moments are spins alone, and a site's is that within a sphere whose radius is about 0.4 of its atom's shortest bond. That holds only a third to three quarters of a 4d or 5d ion's spin.", "A label such as I2 counts that element's sites, in the structure's order.", "The values with spin–orbit coupling rest on a further run, with no atom moved and the spins started along c. All the others leave it out.", "Without a U, the gap in r²SCAN+rVV10 of a compound with moments on an open d shell can be several times too narrow.", "With spin–orbit coupling a gap in r²SCAN+rVV10 is usually too narrow, so it needn't be nearer the real one than the gap without."], "caution": "Some of these results are doubtful; see the notes after them.", "structure": {"cell": {"a": 6.922, "b": 8.047, "c": 6.843, "beta": 108.08}, "sites": [["Tc", "2e", 0, 0.1409, 0.25], ["I", "4g", 0.2327, 0.116, 0.9934], ["I", "4g", 0.2504, 0.3644, 0.4721]], "relaxed_in": "r²SCAN+rVV10", "starting_structure": "a calculated one from the Alexandria database"}, "values": {"magnetic_order": "antiferromagnetic", "kind_of_order_is_decided_in_this_method": true, "net_moment_μB_per_formula_unit": 0.0, "site_moments_μB": {"Tc": [2.07, -2.07], "I2": [0.08, -0.08]}, "with_spin_orbit": {"sizes_of_spin_moments_μB": {"Tc": 2.05}}, "without_it_on_the_same_k_points": {"sizes_of_spin_moments_μB": {"Tc": 2.07}}, "list_of_orders": [{"order": "the ground state's order (spins opposed in none of the Tc–Tc pairs at 4.11 Å, all at 6.75 Å and all at 6.93 Å)", "energy_meV_per_magnetic_atom": -34}, {"order": "spins opposed in all of the Tc–Tc pairs at 4.11 Å, all at 6.75 Å and all at 6.93 Å", "energy_meV_per_magnetic_atom": -28}, {"order": "spins opposed in half of the Tc–Tc pairs at 4.11 Å, half at 6.75 Å and all at 6.93 Å", "energy_meV_per_magnetic_atom": -27}, {"order": "spins opposed in half of the Tc–Tc pairs at 4.11 Å, half at 6.75 Å and none at 6.93 Å", "energy_meV_per_magnetic_atom": -27}, {"order": "parallel spins", "energy_meV_per_magnetic_atom": 0}]}, "ground_state": {"method": "r²SCAN+rVV10", "program": "dft", "energy_above_hull_meV_per_atom": 0}, "notes_on_the_results": {"notes": ["By their coarse meshes of k-points, the list's energies can be several meV off.", "Spins are parallel out to 4.10 Å, and opposed in all of the Tc–Tc pairs at 6.72 Å and in none at 6.84 Å. The spins form (110) layers 1.4 to 3.7 Å apart, two up and two down.", "This is the lowest state found from 16 collinear starts. The list's distances and energies, per Tc, are from rougher runs with fewer k-points, on the structure relaxed from parallel spins. With the two compared states relaxed and with the full k-points, this state lies 35 meV per Tc below parallel spins. The list leaves out further states, from −24 up.", "The ground state's band edges weren't searched for again with spin–orbit coupling, so its gap with that may be too wide."]}}